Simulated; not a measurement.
{"material": "monolayer GaSe on Pb(100)", "family": "contacts to monolayer semiconductors", "design": {"channel": "GaSe", "contact": "Pb", "face": "(100)"}, "system": "monolayer GaSe on Pb(100)", "channel": "GaSe", "contact": "Pb", "contact_structure": "fcc", "contact_face": "(100)", "method": "One unstrained sheet on a slab of the contact, relaxed in r²SCAN+rVV10 by our DFT code, with 0.1 eV of Gaussian smearing, from a structure that the learned potential PET-MAD had chosen and relaxed. The free sheet's HSE06 band edges, with spin–orbit shifts from r²SCAN in VASP, are placed by the electrostatic potential at the sheet's innermost atoms. The values are the cells' weighted mean.", "check_against_measurements": {"summary": "Against published spectra of 18 monolayers on clean conductors (such as those of Bruix et al.), hole barriers were 0.20 eV off (root mean square, and 0.64 at worst), and the change from one channel to another 0.13 eV off, while three monolayer transistors' electron barriers (Xing et al. and Liu et al.) were 0.16 to 0.63 eV under the calculated ones. The change from one contact to another is much less sure: in those spectra it was 0.23 eV off, no better than predicting no change (0.20), and in devices, mostly of thicker flakes that were calculated as one sheet, it was 0.34 eV off against 0.42, a gain that rests on one laboratory's series, with only 5 of 14 large calculated changes measured at half their size or more. One more measured contact gave no result, as its relaxation didn't settle. A later comparison, with one spectrum each of MoSSe, WSSe, PtTe₂, phosphorene, arsenene and PbI₂ (such as that of Sakano et al.), was worse: their hole barriers were 0.38 eV off (0.73 for phosphorene), and a change of channel 0.41 eV, against 0.73 for predicting none. Beyond those, only the dichalcogenides of Mo and W, PtSe₂, InSe and GaSe were compared. The other properties, the metallic compounds and most of the other contacts weren't.", "properties": {"electron barrier": {"bar": "missed, with an error of 0.23 eV in a change of contact in spectra, against 0.20 for predicting no change, though it met the bar in devices and, over all the spectra, for a change of channel", "least_change_taken_as_resolved": "0.45 eV"}, "hole barrier": {"bar": "missed, with an error of 0.23 eV in a change of contact in spectra, against 0.20 for predicting no change, though it met the bar in devices and, over all the spectra, for a change of channel", "least_change_taken_as_resolved": "0.45 eV"}}, "failed": {"a barrier's change between two contacts, against spectra": "an error in a change of 0.23 eV, against a bar of 0.40 and 0.20 for predicting no change, though it beat that against devices"}}, "limits": "This is an ideal, clean and static contact to an undoped sheet, unlike a metal that is evaporated straight onto one. The free sheet's edges are moved rigidly, which leaves out the contact's screening of the gap and the mixing of their states. Barriers read from transistors can be far lower. Only pure Fe, Co and Ni have spin, and no charge density wave is looked for, though a contact's free top layer can relax into one. The sheet can shift one thin slab's work function by up to about 0.3 eV.", "definitions": "The electron barrier is the sheet's conduction edge less the Fermi level, and the hole barrier the Fermi level less its valence edge. The spacing is between the two facing planes of atoms. The work of separation parts the two without letting either relax.", "free_sheet": {"structure": "GaSe type", "lattice_A": [3.75, 3.75], "ionisation_energy_eV": 6.312, "electron_affinity_eV": 3.324}, "values": {"electron_barrier_eV": 0.642, "hole_barrier_eV": 2.345, "work_function_of_slab_underside_eV": 3.93, "vacuum_level_change_on_adding_sheet_eV": 0.052, "rigid_work_of_separation_J_per_m2": 0.27, "spacing_between_outer_planes_A": 3.496}, "cells": [{"contact_thickness": "4 planes", "contact_strains": [0.031, -0.0372], "area_A2": 146.16, "weight": 0.5, "values": {"electron_barrier_eV": 0.675, "hole_barrier_eV": 2.313, "work_function_of_slab_underside_eV": 3.986, "vacuum_level_change_on_adding_sheet_eV": 0.03, "rigid_work_of_separation_J_per_m2": 0.261, "spacing_between_outer_planes_A": 3.53}, "largest_force_eV_per_A": 0.029, "structure_from_learned_potential": {"cell_A": [[-11.251, 0.0, 0.0], [3.75, -12.991, 0.0], [0.0, 0.0, 29.748]], "symbols": ["Ga", "Ga", "Se", "Se", "Ga", "Ga", "Se", "Se", "Ga", "Ga", "Se", "Se", "Ga", "Ga", "Se", "Se", "Ga", "Ga", "Se", "Se", "Ga", "Ga", "Se", "Se", "Ga", "Ga", "Se", "Se", "Ga", "Ga", "Se", "Se", "Ga", "Ga", "Se", "Se", "Ga", "Ga", "Se", "Se", "Ga", "Ga", "Se", "Se", "Ga", "Ga", "Se", "Se", "Pb", "Pb", "Pb", "Pb", "Pb", "Pb", "Pb", "Pb", "Pb", "Pb", "Pb", "Pb", "Pb", "Pb", "Pb", "Pb", "Pb", "Pb", "Pb", "Pb", "Pb", "Pb", "Pb", "Pb", "Pb", "Pb", "Pb", "Pb", "Pb", "Pb", "Pb", "Pb", "Pb", "Pb", "Pb", "Pb", "Pb", "Pb", "Pb", "Pb", "Pb", "Pb", "Pb", "Pb", "Pb", "Pb", "Pb", "Pb"], "positions_A": [[-13.162, -22.473, 21.579], [-13.154, -22.472, 19.131], [-13.168, -20.304, 22.74], [-13.173, -20.309, 17.944], [-15.043, -19.221, 21.572], [-15.043, -19.217, 19.124], [-15.041, -17.054, 22.731], [-15.051, -17.065, 17.919], [-16.917, -15.977, 21.558], [-16.917, -15.978, 19.109], [-16.911, -13.813, 22.73], [-16.908, -13.813, 17.925], [-9.415, -22.472, 21.583], [-9.412, -22.476, 19.138], [-9.421, -20.302, 22.742], [-9.423, -20.304, 17.97], [-11.297, -19.219, 21.571], [-11.309, -19.212, 19.123], [-11.296, -17.051, 22.729], [-11.3, -17.053, 17.933], [-13.172, -15.973, 21.553], [-13.182, -15.97, 19.102], [-13.166, -13.812, 22.729], [-13.16, -13.802, 17.922], [-15.039, -12.728, 21.561], [-15.036, -12.73, 19.112], [-15.039, -10.568, 22.743], [-15.029, -10.557, 17.942], [-5.659, -22.474, 21.592], [-5.644, -22.482, 19.147], [-5.664, -20.303, 22.747], [-5.67, -20.319, 17.967], [-7.542, -19.222, 21.582], [-7.543, -19.223, 19.136], [-7.54, -17.052, 22.736], [-7.546, -17.069, 17.939], [-9.416, -15.975, 21.565], [-9.42, -15.978, 19.116], [-9.412, -13.81, 22.734], [-9.406, -13.812, 17.935], [-11.289, -12.73, 21.568], [-11.285, -12.739, 19.121], [-11.289, -10.567, 22.745], [-11.274, -10.558, 17.969], [-7.536, -12.73, 21.568], [-7.527, -12.738, 19.12], [-7.533, -10.569, 22.748], [-7.526, -10.566, 17.95], [-6.888, -2.164, 14.507], [-3.443, -1.102, 14.513], [0.005, -0.005, 14.504], [-5.933, -5.407, 14.515], [-2.495, -4.359, 14.521], [0.939, -3.256, 14.506], [-4.987, -8.661, 14.504], [-1.532, -7.596, 14.515], [1.874, -6.49, 14.52], [-4.058, -11.909, 14.506], [-0.641, -10.846, 14.52], [2.806, -9.742, 14.505], [-9.063, -1.083, 12.148], [-1.875, -12.991, 12.148], [1.563, -11.909, 12.148], [-8.126, -4.33, 12.148], [-4.688, -3.248, 12.148], [-1.25, -2.165, 12.148], [-7.188, -7.578, 12.148], [-3.75, -6.496, 12.148], [-0.312, -5.413, 12.148], [-6.25, -10.826, 12.148], [-2.813, -9.743, 12.148], [0.625, -8.661, 12.148], [0.0, 0.0, 9.35], [-4.063, -11.909, 9.35], [-0.625, -10.826, 9.35], [0.938, -3.248, 9.35], [-6.875, -2.165, 9.35], [-3.438, -1.083, 9.35], [1.875, -6.496, 9.35], [-5.938, -5.413, 9.35], [-2.5, -4.33, 9.35], [2.813, -9.743, 9.35], [-5.0, -8.661, 9.35], [-1.563, -7.578, 9.35], [1.563, -11.909, 7.0], [-6.25, -10.826, 7.0], [-2.813, -9.743, 7.0], [-1.25, -2.165, 7.0], [-9.063, -1.083, 7.0], [-5.625, 0.0, 7.0], [-0.312, -5.413, 7.0], [-8.126, -4.33, 7.0], [-4.688, -3.248, 7.0], [0.625, -8.661, 7.0], [-7.188, -7.578, 7.0], [-3.75, -6.496, 7.0]]}, "structure_after_dft": {"cell_A": [[-11.251, 0.0, 0.0], [3.75, -12.991, 0.0], [0.0, 0.0, 29.748]], "symbols": ["Ga", "Ga", "Se", "Se", "Ga", "Ga", "Se", "Se", "Ga", "Ga", "Se", "Se", "Ga", "Ga", "Se", "Se", "Ga", "Ga", "Se", "Se", "Ga", "Ga", "Se", "Se", "Ga", "Ga", "Se", "Se", "Ga", "Ga", "Se", "Se", "Ga", "Ga", "Se", "Se", "Ga", "Ga", "Se", "Se", "Ga", "Ga", "Se", "Se", "Ga", "Ga", "Se", "Se", "Pb", "Pb", "Pb", "Pb", "Pb", "Pb", "Pb", "Pb", "Pb", "Pb", "Pb", "Pb", "Pb", "Pb", "Pb", "Pb", "Pb", "Pb", "Pb", "Pb", "Pb", "Pb", "Pb", "Pb", "Pb", "Pb", "Pb", "Pb", "Pb", "Pb", "Pb", "Pb", "Pb", "Pb", "Pb", "Pb", "Pb", "Pb", "Pb", "Pb", "Pb", "Pb", "Pb", "Pb", "Pb", "Pb", "Pb", "Pb"], "positions_A": [[-13.158, -22.474, 21.562], [-13.164, -22.47, 19.131], [-13.167, -20.307, 22.719], [-13.179, -20.308, 17.956], [-15.041, -19.224, 21.556], [-15.05, -19.217, 19.125], [-15.043, -17.055, 22.706], [-15.056, -17.065, 17.929], [-16.918, -15.978, 21.538], [-16.924, -15.976, 19.103], [-16.907, -13.818, 22.705], [-16.914, -13.813, 17.926], [-9.409, -22.476, 21.569], [-9.416, -22.474, 19.141], [-9.421, -20.304, 22.717], [-9.425, -20.305, 17.983], [-11.298, -19.222, 21.554], [-11.313, -19.214, 19.123], [-11.298, -17.052, 22.702], [-11.307, -17.056, 17.942], [-13.174, -15.973, 21.537], [-13.186, -15.969, 19.103], [-13.164, -13.813, 22.703], [-13.165, -13.803, 17.931], [-15.038, -12.729, 21.541], [-15.044, -12.729, 19.106], [-15.036, -10.572, 22.718], [-15.035, -10.552, 17.955], [-5.652, -22.479, 21.575], [-5.652, -22.48, 19.149], [-5.661, -20.308, 22.723], [-5.675, -20.318, 17.98], [-7.539, -19.225, 21.567], [-7.547, -19.221, 19.139], [-7.54, -17.054, 22.71], [-7.555, -17.069, 17.948], [-9.417, -15.978, 21.545], [-9.427, -15.978, 19.114], [-9.409, -13.815, 22.706], [-9.412, -13.812, 17.944], [-11.285, -12.733, 21.549], [-11.291, -12.736, 19.118], [-11.284, -10.573, 22.721], [-11.28, -10.558, 17.978], [-7.53, -12.735, 21.548], [-7.532, -12.738, 19.115], [-7.526, -10.576, 22.723], [-7.533, -10.565, 17.961], [-6.889, -2.171, 14.444], [-3.457, -1.096, 14.419], [0.006, -0.002, 14.422], [-5.932, -5.41, 14.421], [-2.492, -4.339, 14.42], [0.957, -3.237, 14.432], [-5.0, -8.674, 14.411], [-1.554, -7.585, 14.413], [1.879, -6.478, 14.423], [-4.061, -11.925, 14.433], [-0.645, -10.842, 14.42], [2.806, -9.737, 14.412], [-9.063, -1.083, 12.08], [-1.875, -12.991, 12.08], [1.563, -11.909, 12.08], [-8.126, -4.33, 12.08], [-4.688, -3.248, 12.08], [-1.25, -2.165, 12.08], [-7.188, -7.578, 12.08], [-3.75, -6.496, 12.08], [-0.312, -5.413, 12.08], [-6.25, -10.826, 12.08], [-2.813, -9.743, 12.08], [0.625, -8.661, 12.08], [0.0, 0.0, 9.424], [-4.063, -11.909, 9.424], [-0.625, -10.826, 9.424], [0.938, -3.248, 9.424], [-6.875, -2.165, 9.424], [-3.438, -1.083, 9.424], [1.875, -6.496, 9.424], [-5.938, -5.413, 9.424], [-2.5, -4.33, 9.424], [2.813, -9.743, 9.424], [-5.0, -8.661, 9.424], [-1.563, -7.578, 9.424], [1.563, -11.909, 7.1], [-6.25, -10.826, 7.1], [-2.813, -9.743, 7.1], [-1.25, -2.165, 7.1], [-9.063, -1.083, 7.1], [-5.625, 0.0, 7.1], [-0.312, -5.413, 7.1], [-8.126, -4.33, 7.1], [-4.688, -3.248, 7.1], [0.625, -8.661, 7.1], [-7.188, -7.578, 7.1], [-3.75, -6.496, 7.1]]}}, {"contact_thickness": "5 planes", "contact_strains": [0.031, -0.0372], "area_A2": 146.16, "weight": 0.5, "values": {"electron_barrier_eV": 0.61, "hole_barrier_eV": 2.378, "work_function_of_slab_underside_eV": 3.873, "vacuum_level_change_on_adding_sheet_eV": 0.074, "rigid_work_of_separation_J_per_m2": 0.28, "spacing_between_outer_planes_A": 3.462}, "largest_force_eV_per_A": 0.01, "structure_from_learned_potential": {"cell_A": [[-11.251, 0.0, 0.0], [3.75, -12.991, 0.0], [0.0, 0.0, 32.159]], "symbols": ["Ga", "Ga", "Se", "Se", "Ga", "Ga", "Se", "Se", "Ga", "Ga", "Se", "Se", "Ga", "Ga", "Se", "Se", "Ga", "Ga", "Se", "Se", "Ga", "Ga", "Se", "Se", "Ga", "Ga", "Se", "Se", "Ga", "Ga", "Se", "Se", "Ga", "Ga", "Se", "Se", "Ga", "Ga", "Se", "Se", "Ga", "Ga", "Se", "Se", "Ga", "Ga", "Se", "Se", "Pb", "Pb", "Pb", "Pb", "Pb", "Pb", "Pb", "Pb", "Pb", "Pb", "Pb", "Pb", "Pb", "Pb", "Pb", "Pb", "Pb", "Pb", "Pb", "Pb", "Pb", "Pb", "Pb", "Pb", "Pb", "Pb", "Pb", "Pb", "Pb", "Pb", "Pb", "Pb", "Pb", "Pb", "Pb", "Pb", "Pb", "Pb", "Pb", "Pb", "Pb", "Pb", "Pb", "Pb", "Pb", "Pb", "Pb", "Pb", "Pb", "Pb", "Pb", "Pb", "Pb", "Pb", "Pb", "Pb", "Pb", "Pb", "Pb", "Pb"], "positions_A": [[-13.164, -22.477, 23.991], [-13.156, -22.477, 21.543], [-13.168, -20.308, 25.152], [-13.172, -20.314, 20.35], [-15.044, -19.224, 23.984], [-15.041, -19.218, 21.536], [-15.041, -17.057, 25.143], [-15.051, -17.067, 20.328], [-16.917, -15.979, 23.973], [-16.918, -15.979, 21.524], [-16.914, -13.815, 25.143], [-16.912, -13.816, 20.334], [-9.418, -22.476, 23.995], [-9.417, -22.485, 21.55], [-9.422, -20.305, 25.151], [-9.421, -20.312, 20.38], [-11.297, -19.223, 23.981], [-11.31, -19.216, 21.533], [-11.296, -17.055, 25.139], [-11.298, -17.06, 20.339], [-13.171, -15.977, 23.964], [-13.182, -15.976, 21.512], [-13.167, -13.817, 25.142], [-13.163, -13.81, 20.33], [-15.04, -12.733, 23.974], [-15.039, -12.739, 21.525], [-15.041, -10.572, 25.156], [-15.033, -10.566, 20.35], [-5.662, -22.476, 24.002], [-5.644, -22.483, 21.556], [-5.666, -20.306, 25.158], [-5.668, -20.316, 20.373], [-7.543, -19.224, 23.992], [-7.541, -19.223, 21.546], [-7.542, -17.055, 25.147], [-7.545, -17.068, 20.346], [-9.418, -15.977, 23.975], [-9.422, -15.978, 21.525], [-9.414, -13.814, 25.148], [-9.409, -13.815, 20.339], [-11.291, -12.735, 23.981], [-11.288, -12.749, 21.533], [-11.291, -10.57, 25.155], [-11.278, -10.566, 20.38], [-7.54, -12.733, 23.981], [-7.53, -12.74, 21.532], [-7.536, -10.571, 25.159], [-7.529, -10.567, 20.356], [-6.892, -2.154, 17.0], [-3.44, -1.099, 17.005], [0.02, -0.016, 16.978], [-5.949, -5.398, 17.005], [-2.507, -4.363, 17.013], [0.937, -3.27, 16.999], [-4.976, -8.649, 16.989], [-1.522, -7.596, 17.034], [1.866, -6.505, 17.028], [-4.046, -11.899, 16.998], [-0.638, -10.845, 17.031], [2.819, -9.749, 16.99], [-9.063, -1.083, 14.576], [-1.875, -12.991, 14.576], [1.563, -11.909, 14.576], [-8.126, -4.33, 14.576], [-4.688, -3.248, 14.576], [-1.25, -2.165, 14.576], [-7.188, -7.578, 14.576], [-3.75, -6.496, 14.576], [-0.312, -5.413, 14.576], [-6.25, -10.826, 14.576], [-2.813, -9.743, 14.576], [0.625, -8.661, 14.576], [0.0, 0.0, 12.009], [-4.063, -11.909, 12.009], [-0.625, -10.826, 12.009], [0.938, -3.248, 12.009], [-6.875, -2.165, 12.009], [-3.438, -1.083, 12.009], [1.875, -6.496, 12.009], [-5.938, -5.413, 12.009], [-2.5, -4.33, 12.009], [2.813, -9.743, 12.009], [-5.0, -8.661, 12.009], [-1.563, -7.578, 12.009], [1.563, -11.909, 9.392], [-6.25, -10.826, 9.392], [-2.813, -9.743, 9.392], [-1.25, -2.165, 9.392], [-9.063, -1.083, 9.392], [-5.625, 0.0, 9.392], [-0.312, -5.413, 9.392], [-8.126, -4.33, 9.392], [-4.688, -3.248, 9.392], [0.625, -8.661, 9.392], [-7.188, -7.578, 9.392], [-3.75, -6.496, 9.392], [-0.625, -10.826, 7.0], [2.813, -9.743, 7.0], [-5.0, -8.661, 7.0], [-3.438, -1.083, 7.0], [3.75, -12.991, 7.0], [-4.063, -11.909, 7.0], [-2.5, -4.33, 7.0], [0.938, -3.248, 7.0], [-6.875, -2.165, 7.0], [-1.563, -7.578, 7.0], [1.875, -6.496, 7.0], [-5.938, -5.413, 7.0]]}, "structure_after_dft": {"cell_A": [[-11.251, 0.0, 0.0], [3.75, -12.991, 0.0], [0.0, 0.0, 32.159]], "symbols": ["Ga", "Ga", "Se", "Se", "Ga", "Ga", "Se", "Se", "Ga", "Ga", "Se", "Se", "Ga", "Ga", "Se", "Se", "Ga", "Ga", "Se", "Se", "Ga", "Ga", "Se", "Se", "Ga", "Ga", "Se", "Se", "Ga", "Ga", "Se", "Se", "Ga", "Ga", "Se", "Se", "Ga", "Ga", "Se", "Se", "Ga", "Ga", "Se", "Se", "Ga", "Ga", "Se", "Se", "Pb", "Pb", "Pb", "Pb", "Pb", "Pb", "Pb", "Pb", "Pb", "Pb", "Pb", "Pb", "Pb", "Pb", "Pb", "Pb", "Pb", "Pb", "Pb", "Pb", "Pb", "Pb", "Pb", "Pb", "Pb", "Pb", "Pb", "Pb", "Pb", "Pb", "Pb", "Pb", "Pb", "Pb", "Pb", "Pb", "Pb", "Pb", "Pb", "Pb", "Pb", "Pb", "Pb", "Pb", "Pb", "Pb", "Pb", "Pb", "Pb", "Pb", "Pb", "Pb", "Pb", "Pb", "Pb", "Pb", "Pb", "Pb", "Pb", "Pb"], "positions_A": [[-13.164, -22.477, 23.963], [-13.16, -22.476, 21.531], [-13.173, -20.311, 25.12], [-13.173, -20.314, 20.357], [-15.046, -19.227, 23.956], [-15.045, -19.221, 21.524], [-15.048, -17.058, 25.105], [-15.052, -17.07, 20.328], [-16.922, -15.981, 23.938], [-16.921, -15.979, 21.503], [-16.914, -13.82, 25.105], [-16.914, -13.817, 20.326], [-9.417, -22.48, 23.97], [-9.416, -22.482, 21.541], [-9.424, -20.308, 25.119], [-9.422, -20.313, 20.383], [-11.301, -19.226, 23.958], [-11.307, -19.222, 21.527], [-11.302, -17.056, 25.104], [-11.302, -17.066, 20.343], [-13.177, -15.978, 23.935], [-13.182, -15.976, 21.5], [-13.17, -13.818, 25.103], [-13.164, -13.81, 20.33], [-15.042, -12.734, 23.942], [-15.041, -12.737, 21.507], [-15.043, -10.576, 25.119], [-15.035, -10.561, 20.355], [-5.66, -22.48, 23.973], [-5.651, -22.483, 21.545], [-5.667, -20.31, 25.123], [-5.67, -20.32, 20.374], [-7.544, -19.228, 23.965], [-7.542, -19.226, 21.536], [-7.546, -17.057, 25.108], [-7.551, -17.073, 20.346], [-9.422, -15.981, 23.943], [-9.425, -15.982, 21.51], [-9.415, -13.819, 25.107], [-9.412, -13.816, 20.342], [-11.291, -12.737, 23.951], [-11.289, -12.744, 21.519], [-11.29, -10.575, 25.121], [-11.282, -10.564, 20.378], [-7.538, -12.737, 23.949], [-7.531, -12.742, 21.516], [-7.534, -10.577, 25.122], [-7.532, -10.569, 20.361], [-6.888, -2.15, 16.903], [-3.452, -1.093, 16.892], [0.012, -0.007, 16.886], [-5.95, -5.392, 16.891], [-2.49, -4.333, 16.887], [0.961, -3.242, 16.893], [-4.996, -8.653, 16.884], [-1.553, -7.584, 16.887], [1.884, -6.481, 16.89], [-4.067, -11.91, 16.892], [-0.642, -10.839, 16.89], [2.807, -9.744, 16.881], [-9.063, -1.083, 14.544], [-1.875, -12.991, 14.544], [1.563, -11.909, 14.544], [-8.126, -4.33, 14.544], [-4.688, -3.248, 14.544], [-1.25, -2.165, 14.544], [-7.188, -7.578, 14.544], [-3.75, -6.496, 14.544], [-0.312, -5.413, 14.544], [-6.25, -10.826, 14.544], [-2.813, -9.743, 14.544], [0.625, -8.661, 14.544], [0.0, 0.0, 12.018], [-4.063, -11.909, 12.018], [-0.625, -10.826, 12.018], [0.938, -3.248, 12.018], [-6.875, -2.165, 12.018], [-3.438, -1.083, 12.018], [1.875, -6.496, 12.018], [-5.938, -5.413, 12.018], [-2.5, -4.33, 12.018], [2.813, -9.743, 12.018], [-5.0, -8.661, 12.018], [-1.563, -7.578, 12.018], [1.563, -11.909, 9.454], [-6.25, -10.826, 9.454], [-2.813, -9.743, 9.454], [-1.25, -2.165, 9.454], [-9.063, -1.083, 9.454], [-5.625, 0.0, 9.454], [-0.312, -5.413, 9.454], [-8.126, -4.33, 9.454], [-4.688, -3.248, 9.454], [0.625, -8.661, 9.454], [-7.188, -7.578, 9.454], [-3.75, -6.496, 9.454], [-0.625, -10.826, 7.133], [2.813, -9.743, 7.133], [-5.0, -8.661, 7.133], [-3.438, -1.083, 7.133], [3.75, -12.991, 7.133], [-4.063, -11.909, 7.133], [-2.5, -4.33, 7.133], [0.938, -3.248, 7.133], [-6.875, -2.165, 7.133], [-1.563, -7.578, 7.133], [1.875, -6.496, 7.133], [-5.938, -5.413, 7.133]]}}], "run_times": ["starting structure from the learned potential PET-MAD, 2 runs (96 to 108 atoms): 23 to 31 s each on 16 vCPUs (AMD EPYC, Intel Xeon).", "r²SCAN+rVV10 relaxation in our DFT code, 2 runs (96 to 108 atoms): 353 to 867 s each on 60 vCPUs (AMD EPYC, Intel Xeon).", "r²SCAN+rVV10 single point in our DFT code, 2 runs (96 to 108 atoms): 251 to 252 s each on 60 vCPUs (AMD EPYC, Intel Xeon).", "r²SCAN+rVV10 single points on the whole and its two parts in our DFT code, 2 runs (96 to 108 atoms): 237 to 297 s each on 60 vCPUs (AMD EPYC, Intel Xeon)."]}